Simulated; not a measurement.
{"formula": "Hf2V3Ir", "space_group": "R-3m", "property": "Bader charges", "method": {"name": "r²SCAN, with Bader's analysis of the density", "program": "our DFT code", "known_error": "In our tests on over 100 crystals, our DFT code's and VASP's mean charges of an element differed by 0.01 e in the median, and by about 0.3 e at most, in perchlorates, where our DFT code's match a calculation with all the electrons."}, "notes": ["A Bader charge is not an oxidation state: in a salt it's usually smaller, and in an alloy it also counts how the atoms share the space.", "Our own script averages the atoms' charges, and gives any maximum of the density on a bond between two like atoms of a non-metal or metalloid to those atoms.", "Electrons between the atoms, as in an electride, count as an atom's unless the density has a maximum there.", "The values leave out spin–orbit coupling."], "structure": {"cell": {"a": 5.135, "c": 12.724}, "sites": [["Hf", "6c", 0, 0, 0.375], ["V", "9d", 0.5, 0, 0.5], ["Ir", "3a", 0, 0, 0]], "relaxed_in": "r²SCAN", "starting_structure": "a calculated one from the Alexandria database"}, "values": {"mean_charges_e": {"Hf": 1.28, "V": 0.07, "Ir": -2.77}, "mean_basin_volumes_Å3": {"Hf": 14.9, "V": 13.9, "Ir": 25.4}}, "ground_state": {"method": "r²SCAN", "program": "our DFT code", "energy_above_hull_meV_per_atom": 0, "magnetic_order": "none"}, "run_times": {"this_property": ["Our DFT code, r²SCAN single point with Bader charges (6 atoms, 1,024 k-points): 25 s on 4 vCPUs (AMD EPYC)."]}}